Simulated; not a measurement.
{"formula": "Nb2NiZn3", "space_group": "P6_3/mmc", "property": "Bader charges", "method": {"name": "r²SCAN, with Bader's analysis of the density", "program": "our DFT code", "known_error": "In our tests on over 100 crystals, our DFT code's and VASP's mean charges of an element differed by 0.01 e in the median, and by about 0.3 e at most, in perchlorates, where our DFT code's match a calculation with all the electrons."}, "notes": ["A Bader charge is not an oxidation state: in a salt it's usually smaller, and in an alloy it also counts how the atoms share the space.", "Our own script averages the atoms' charges, and gives any maximum of the density on a bond between two like atoms of a non-metal or metalloid to those atoms.", "Electrons between the atoms, as in an electride, count as an atom's unless the density has a maximum there."], "caution": "The crystal's structure or ground state is in some doubt; see the notes after the results.", "structure": {"cell": {"a": 4.973, "c": 7.957}, "sites": [["Nb", "4f", "1/3", "2/3", 0.0637], ["Ni", "2a", 0, 0, 0], ["Zn", "6h", 0.8317, 0.6634, 0.25]], "relaxed_in": "r²SCAN", "starting_structure": "a calculated one from the Alexandria database"}, "values": {"mean_charges_e": {"Nb": 0.76, "Ni": -0.68, "Zn": -0.28}, "mean_basin_volumes_Å3": {"Nb": 16.1, "Ni": 13.8, "Zn": 13.1}}, "ground_state": {"method": "r²SCAN", "program": "our DFT code", "energy_above_hull_meV_per_atom": 35, "magnetic_order": "ferromagnetic"}, "notes_on_the_results": {"notes": ["The remaining notes are on the crystal's structure and ground state.", "DFT often gives a metal weak moments that the real one lacks, so this one's may not be real."]}, "run_times": {"this_property": ["Our DFT code, r²SCAN single point with Bader charges (12 atoms, 700 k-points, spin-polarised): 35 s on 16 vCPUs (AMD EPYC)."]}}